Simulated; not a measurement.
{"formula": "TaV6Al", "space_group": "Amm2", "property": "Bader charges", "method": {"name": "r²SCAN, with Bader's analysis of the density", "program": "our DFT code", "known_error": "In our tests on over 100 crystals, our DFT code's and VASP's mean charges of an element differed by 0.01 e in the median, and by about 0.3 e at most, in perchlorates, where our DFT code's match a calculation with all the electrons."}, "notes": ["Sites are numbered by element in the order of the structure's list, and are given only where an element's atoms differ by 0.05 e or more.", "A Bader charge is not an oxidation state: in a salt it's usually smaller, and in an alloy it also counts how the atoms share the space.", "Our own script averages the atoms' charges, and gives any maximum of the density on a bond between two like atoms of a non-metal or metalloid to those atoms.", "Electrons between the atoms, as in an electride, count as an atom's unless the density has a maximum there.", "The values leave out spin–orbit coupling."], "caution": "The crystal's structure or ground state is in some doubt; see the notes after the results.", "structure": {"cell": {"a": 4.227, "b": 6.162, "c": 8.717}, "sites": [["Ta", "2a", 0, 0, 0], ["V", "2a", 0, 0, 0.4799], ["V", "2b", 0.5, 0, 0.7395], ["V", "4d", 0, 0.2206, 0.7387], ["V", "4e", 0.5, 0.2404, 0.4918], ["Al", "2b", 0.5, 0, 0.2401]], "relaxed_in": "r²SCAN", "starting_structure": "a calculated one from the Alexandria database"}, "values": {"mean_charges_e": {"Ta": -0.49, "V": 0.13, "Al": -0.26}, "charges_of_unlike_sites_e": {"V1": 0.2, "V2": 0.1, "V3": 0.1, "V4": 0.12}, "mean_basin_volumes_Å3": {"Ta": 19.1, "V": 13.2, "Al": 15.0}}, "ground_state": {"method": "r²SCAN", "program": "our DFT code", "energy_above_hull_meV_per_atom": 109, "magnetic_order": "antiferromagnetic", "kind_of_order_is_decided_in_this_method": false}, "notes_on_the_results": {"notes": ["The remaining notes are on the crystal's structure and ground state.", "The magnetic order is undecided, since the lowest states are too close to rank with confidence. DFT often gives a metal weak moments that the real one lacks, so this one's may not be real."]}, "run_times": {"this_property": ["Our DFT code, r²SCAN single point with Bader charges (8 atoms, 756 k-points, spin-polarised): 2.0 min on 16 vCPUs (AMD EPYC)."]}}